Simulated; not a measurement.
{"formula": "Na2AmCl6", "space_group": "P4_2/mnm", "property": "orbital make-up of the electronic states", "method": {"name": "r²SCAN+rVV10, with Löwdin's projections of the states", "program": "our DFT code", "known_error": "In our tests on 61 crystals, our DFT code and VASP agreed within 0.05 eV on a centre and 1 point on a share nine times in ten, but another choice of orbitals often changes a share by 10 to 60% of itself, and typically moves a centre by 0.1 eV, or by 0.3 for an early metal's d and 0.7 for a metal's p."}, "notes": ["Our DFT code projects the states on free atoms' orbitals, made orthogonal by Löwdin's method, and our own script averages over energy, so counts and shares are approximate.", "A shell's centre is the mean energy of the middle 80% of its filled states, over all its element's atoms, and its marks are the means around their 10% and 90% points. Its count includes its share of the bonds, so a formally empty shell has one too.", "Energies are from the valence-band top, and states are counted down to −12 eV, or −17 for Am 6d and Cl 3p. A shell may have gaps between its marks, so its centre is a mean and needn't be a level. Weight in a distant band can pull a mark far out, and the centre too.", "In reality the 5f states of Am are much changed by spin–orbit coupling and by correlation, which are left out, so their figures are only a rough guide.", "The shares of the highest filled and the lowest empty state are means over any states that are degenerate with them. Those within 0.3 eV can differ, since a flatter band nearby can outweigh that state.", "The rest of the states lies in shells that aren't named, such as most elements' outer s, or in no orbital, as between the atoms. Most metals' empty p shells aren't projected on, so their neighbours' counts and shares take in part of that weight.", "The d shell of Am is wide enough to take in part of the neighbours' states, so its weight in the filled states can be too high.", "The remaining notes are on the crystal's structure and ground state.", "Nearly all the compounds of Am from which the hull is built are copies of like elements' compounds, so a missing competing phase is likelier than usual.", "A partly filled 5f shell has several states in r²SCAN, and a calculation can end in one that is up to 0.1 eV per atom above the lowest, with another gap and another ranking of the magnetic orders. In our tests against measurement, r²SCAN bound trivalent americium too weakly, by about 0.8 eV for each Am atom, and tetravalent by 0.4. So it can make americium divalent where it really isn't.", "r²SCAN puts the filled 5f levels of americium too high and the empty ones too low, so the real gap may be much wider than r²SCAN's, as it was by 1.5 to 2 eV in our tests of three dioxides.", "With spin–orbit coupling a gap in r²SCAN+rVV10 is usually too narrow, so it needn't be nearer the real one than the gap without.", "r²SCAN+rVV10 can choose the wrong magnetic order, or give one to a crystal that really has none."], "caution": "The crystal's structure or ground state is in some doubt; see the notes after the results.", "values": {"filled_shells": {"Am 6d": {"electrons_per_atom": 2.1, "centre_eV": null, "lower_mark_eV": null, "upper_mark_eV": -1.7}, "Am 5f": {"electrons_per_atom": 6.0, "centre_eV": -1.22, "lower_mark_eV": -2.1, "upper_mark_eV": -0.3}, "Cl 3p": {"electrons_per_atom": 5.4, "centre_eV": -1.56, "lower_mark_eV": -2.7, "upper_mark_eV": -0.6}}, "shares_within_0.3_eV_of_the_valence_band_top_percent": {"Cl 3p": 59, "Am 5f": 39, "the rest": 2}, "shares_within_0.3_eV_of_the_conduction_band_bottom_percent": {"Am 5f": 65, "Cl 3p": 33, "the rest": 2}, "shares_of_the_highest_filled_state_percent": {"Cl 3p": 62, "Am 5f": 36, "the rest": 2}, "shares_of_the_lowest_empty_state_percent": {"Am 5f": 69, "Cl 3p": 29, "the rest": 3}}, "structure": {"cell": {"a": 6.281, "c": 12.454}, "sites": [["Na", "4e", 0, 0, 0.3332], ["Am", "2a", 0, 0, 0], ["Cl", "4f", 0.2912, 0.2912, 0], ["Cl", "8j", 0.3083, 0.3083, 0.3406]], "relaxed_in": "r²SCAN+rVV10", "starting_structure": "a guess, made by putting other elements into another crystal's structure, with its cell estimated from like compounds, by learned potentials and a fit to DFT's volumes"}, "ground_state": {"method": "r²SCAN+rVV10", "program": "our DFT code", "energy_above_hull_meV_per_atom": 37, "magnetic_order": "antiferromagnetic"}, "notes_on_the_results": {"notes": ["Part of Am 6d lies far down, among the s bands, which pull its lower mark down to −13.9 eV, and can pull its centre too, which comes out at −4.98 eV, so neither is given as a value.", "The remaining notes are on the crystal's structure and ground state.", "The ground state's moments on americium are the spins alone, without the orbital moments that spin–orbit coupling brings. The real moments on americium, and their order, may be quite different, or they may vanish.", "The ground state's band edges weren't searched for again with spin–orbit coupling, so its gap with that may be too wide."]}, "run_times": {"this_property": ["Our DFT code, r²SCAN+rVV10 single point with density of states (36 atoms, 45 k-points, 225-point k-mesh for the density of states, spin-polarised): 8.8 min on 16 vCPUs (Intel Xeon)."]}}